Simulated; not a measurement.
{"formula": "Pu3Br3F5", "space_group": "P-62m", "property": "orbital make-up of the electronic states", "method": {"name": "r²SCAN+U (U = 1 eV on Pu), with Löwdin's projections of the states", "program": "dft", "known_error": "We haven't tested it with a U on an f shell, and without a U another choice of orbitals often changes a share by 10 to 60% of itself, and typically moves a centre by 0.1 eV, or by 0.3 for an early metal's d and 0.7 for a metal's p."}, "notes": ["The DFT code projects the states on free atoms' orbitals, made orthogonal by Löwdin's method, and our own script averages over energy, so counts and shares are approximate.", "A shell's centre is the mean energy of the middle 80% of its filled states, over all its element's atoms, and its marks are the means around their 10% and 90% points. Its count includes its share of the bonds, so a formally empty shell has one too.", "What a shell has below the lowest energy that is counted, as in the 2s bands of N, O and F, is left out, so its count can be short.", "Energies are from the Fermi level, and states are counted down to −12 eV. A shell may have gaps between its marks, so its centre is a mean and needn't be a level. Weight in a distant band can pull a mark far out, and the centre too.", "The U lowers the filled states of the shell that it acts on and raises the empty ones, so these figures depend on its size.", "In reality the 5f states of Pu are much changed by spin–orbit coupling and by correlation, which are left out, so their figures are only a rough guide.", "Densities of states are of both spins, and are converged to about 5%, except beside narrow peaks and in dips. Those at the Fermi level are averaged over about 0.1 eV, so beside a steep edge they take in its tail.", "The rest of the states lies in shells that aren't named, such as most elements' outer s, or in no orbital, as between the atoms. Most metals' empty p shells aren't projected on, so their neighbours' counts and shares take in part of that weight.", "The d shell of Pu is wide enough to take in part of the neighbours' states, so its weight in the filled states and at the Fermi level can be too high.", "These states are calculated without spin–orbit coupling, which would split Br 4p.", "The remaining notes are on the crystal's structure and ground state.", "The ground state's moments on plutonium are the spins alone, without the orbital moments that spin–orbit coupling brings. The real moments on plutonium, and their order, may be quite different, and in many such metals they vanish.", "r²SCAN+U can choose the wrong magnetic order, or give one to a crystal that really has none."], "caution": "The crystal's structure or ground state is in some doubt; see the notes after the results.", "structure": {"cell": {"a": 7.37, "c": 5.807}, "sites": [["Pu", "3f", 0.3549, 0, 0], ["Br", "3g", 0.3276, 0, 0.5], ["F", "2c", "1/3", "2/3", 0], ["F", "3f", 0.7151, 0, 0]], "relaxed_in": "r²SCAN+U (U = 1 eV on Pu)", "starting_structure": "a calculated one from the Alexandria database"}, "values": {"filled_shells": {"Pu 6d": {"electrons_per_atom": 0.9, "centre_eV": -6.52, "lower_mark_eV": -8.7, "upper_mark_eV": -3.8}, "Pu 5f": {"electrons_per_atom": 5.5, "centre_eV": -1.77, "lower_mark_eV": -3.0, "upper_mark_eV": -0.9}, "Br 4p": {"electrons_per_atom": 5.3, "centre_eV": -4.21, "lower_mark_eV": -5.4, "upper_mark_eV": -3.5}, "F 2p": {"electrons_per_atom": 5.5, "centre_eV": -7.53, "lower_mark_eV": -8.7, "upper_mark_eV": -6.9}}, "states_at_the_fermi_level_per_eV_per_atom": 0.89, "mean_states_per_eV_per_atom_in_ranges_from_the_fermi_level": {"−1.5 to 0 eV": 0.43, "−0.3 to 0 eV": 0.32, "0 to 0.3 eV": 0.59, "0 to 1.5 eV": 0.3}, "shares_at_the_fermi_level_percent": {"Pu 5f": 96, "F 2p": 1, "Br 4p": 1, "Pu 6d": 1, "the rest": 1}, "states_at_the_fermi_level_per_eV_per_atom_of_its_element": {"Pu 6d": 0.028, "Pu 5f": 3.12, "Br 4p": 0.034, "F 2p": 0.024}}, "ground_state": {"method": "r²SCAN+U", "program": "dft", "energy_above_hull_meV_per_atom": 89, "magnetic_order": "ferromagnetic", "kind_of_order_is_decided_in_this_method": false}, "notes_on_the_results": {"notes": ["Within 1.5 eV of the Fermi level the density of states, per eV and atom and averaged over about 0.1 eV, is highest (1.77) at −1.20 eV. It stays above half of that from −1.38 to −1.07 eV. Unaveraged, it is under 0.002, as in a gap or a very light band, from about −1.03 to −0.13 eV.", "The remaining notes are on the crystal's structure and ground state.", "The magnetic order is undecided, since the lowest states are too close to rank with confidence.", "The electrons with a U may settle in several states, and this is the lowest that a search found in this cell.", "The crystal comes out as a metal with its U, which suits insulators: a U favours moments, and an order of charges or orbitals that would open a gap can be missed."]}, "run_times": {"this_property": ["r²SCAN+U single point with density of states (11 atoms, 6×6×6 k-mesh, 1,452-point k-mesh for the density of states, spin-polarised): 2.2 min on 16 vCPUs (Intel Xeon)."]}}